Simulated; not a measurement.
{"formula": "NbIr5Al4", "space_group": "P4/mmm", "property": "relaxed structure and formation energy", "method": {"name": "r²SCAN", "program": "our DFT code", "known_error": "On alloys and other crystals with few anions or none in our tests, it missed measured formation enthalpies by 0.05 eV per atom and volumes by 1.5% on average. Its competing phases and elements may have used one too. Put on one zero, their energies agreed within 0.13 meV per atom in nine of ten, but about one magnetic run in fifty ended in another state."}, "notes": ["A learned potential took the relaxation's first steps, and DFT finished it. No distortion of lower symmetry was looked for, except any that an order of spins or orbitals brings, so the crystal may be unstable against one.", "The values with spin–orbit coupling rest on a further run, with no atom moved. All the others leave it out. In our tests on six compounds, our DFT code and VASP differed by 0.01 eV per atom on average in the coupling's effect on the formation energy.", "The hull is built from a list of measured and predicted phases of these elements, in the same method. Most of those were relaxed by a learned potential and then loosely by DFT, which in a few left the potential's cell as it was.", "In our tests the cohesive energies of 22 transition metals missed by 0.4 eV per atom on average, and a compound carries its elements' errors in proportion.", "The states at the Fermi level are averaged over about 0.1 eV.", "A label such as Ir1 counts that element's sites, in the structure's order.", "The formation energy is relative to bcc Nb, fcc Ir and fcc Al.", "Our list of phases has no other structure of this formula, so none was compared."], "structure": {"cell": {"a": 2.94, "c": 16.068}, "sites": [["Nb", "1a", 0, 0, 0], ["Ir", "1d", 0.5, 0.5, 0.5], ["Ir", "2h", 0.5, 0.5, 0.1199], ["Ir", "2h", 0.5, 0.5, 0.3116], ["Al", "2g", 0, 0, 0.2128], ["Al", "2g", 0, 0, 0.4047]], "relaxed_in": "r²SCAN", "before_relaxation": {"source": "a calculated one from the Alexandria database", "space_group": "P4/mmm", "cell": {"a": 2.96, "c": 16.19}, "sites": [["Nb", "1a", 0, 0, 0], ["Ir", "1d", 0.5, 0.5, 0.5], ["Ir", "2h", 0.5, 0.5, 0.1208], ["Ir", "2h", 0.5, 0.5, 0.3116], ["Al", "2g", 0, 0, 0.2121], ["Al", "2g", 0, 0, 0.4045]]}}, "values": {"formation_energy_eV_per_atom": -0.987, "energy_above_hull_meV_per_atom": 0, "cohesive_energy_eV_per_atom": 6.63, "band_gap_eV": 0.0, "states_at_fermi_level_per_eV_per_atom": 0.18, "unenhanced_sommerfeld_coefficient_mJ_per_K2_per_mol_of_atoms": 0.43, "density_g_per_cm3": 13.9, "volume_Å3_per_atom": 13.89, "magnetic_order": "none", "formation_energy_with_spin_orbit_eV_per_atom": -0.963, "band_gap_with_spin_orbit_eV": 0.0, "states_at_fermi_level_with_spin_orbit_per_eV_per_atom": 0.18, "dimensions_of_bonding": 3, "is_polar": false, "nearest_neighbours_Å": {"Ir–Al": 2.56, "Nb–Ir": 2.83}, "neighbours": {"Nb": "8 Ir at 2.83 Å and 4 Nb at 2.94 Å [cuboctahedron]", "Ir1": "8 Al at 2.58 Å and 6 Ir (4 at 2.94 and 2 at 3.03 Å)", "Ir2": "4 Al at 2.56 Å, 4 Nb at 2.83 Å and 5 Ir (4 at 2.94 and 1 at 3.08 Å)", "Ir3": "8 Al (4 at 2.56 and 4 at 2.62 Å) and 6 Ir (4 at 2.94, 1 at 3.03 and 1 at 3.08 Å)", "Al1": "8 Ir (4 at 2.56 and 4 at 2.62 Å) and 4 Al at 2.94 Å", "Al2": "8 Ir (4 at 2.56 and 4 at 2.58 Å) and 4 Al at 2.94 Å"}, "shortest_distances_of_other_pairs_Å": {"Nb–Al": 3.42}, "lowest_mixture_of_other_formulas": [{"formula": "NbIr4Al3", "space_group": "P4/mmm", "share_of_atoms": 0.8, "formation_energy_eV_per_atom": -0.974, "structure_is_by_analogy": true}, {"formula": "IrAl", "space_group": "Pm-3m", "share_of_atoms": 0.2, "formation_energy_eV_per_atom": -1.037, "structure_is_from": "the Materials Project"}], "energy_above_that_mixture_meV_per_atom": -1}, "notes_on_the_results": {"notes": ["The relaxed crystal is itself among the listed phases, one from Alexandria.", "No lower state came from starting with parallel or opposed spins. The first, coarse run had moments, which died in the relaxation."]}, "run_times": {"relaxation_and_ground_state": ["The learned potential PET-MAD, first guess at the structure, which DFT may not use (10 atoms): 10 s on 4 vCPUs (Intel Xeon).", "Our DFT code, r²SCAN single point, 6 runs (10 atoms): from 12 s (64 k-points, spin-polarised) to 25 s (676 k-points) on 4 vCPUs (AMD EPYC), summing to 1.9 min.", "Our DFT code, r²SCAN single point, 4 runs (20 atoms, 144 k-points, spin-polarised, light settings): 8 to 14 s each on 16 vCPUs (AMD EPYC), summing to 45 s.", "Our DFT code, r²SCAN relaxation, 2 runs (10 atoms, 324 k-points, spin-polarised, 5 steps): 10 to 11 s each on 16 vCPUs (AMD EPYC).", "Our DFT code, r²SCAN single point with band energies (10 atoms, 507 k-points, bands at 169 k-points): 11 s on 16 vCPUs (AMD EPYC).", "Our DFT code, r²SCAN single point with density of states (10 atoms, 162 k-points, 1,296-point k-mesh for the density of states): 20 s on 4 vCPUs (AMD EPYC).", "Our DFT code, r²SCAN+SOC single point with density of states (10 atoms, 162 k-points, 1,296-point k-mesh for the density of states): 20 s on 16 vCPUs (AMD EPYC).", "Together these used 35 vCPU-minutes."]}}